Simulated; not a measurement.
{"property": "binding energies and charge levels of a defect pair", "host": "3C-SiC", "formula": "SiC", "space_group": "F-43m", "defect": "B on a site of Si next to C on a site of Si", "symbol": "B_Si–C_Si", "method": "The defects' values and the gaps are calculated by DFT, and not measured. The main ones are the hybrid HSE06's, with r²SCAN's beside them where those were obtained. The program is the DFT code, a plane-wave PAW code, at 420 eV, with one mean-value k-point in each supercell. In every functional the cell is held at r²SCAN's lattice, and the host's sites and the distances between them are r²SCAN's. At each charge r²SCAN relaxed many starts in the small cell (sites, bonds made or broken, spins and random moves), and the best of those in the main cell. HSE06 then relaxed the best few at the charges that might be stable, with further starts where a carrier might settle on one atom. In the main cell the lowest states' energies add r²SCAN's change from that k-point to a 2×2×2 mesh. Charged cells have Kumagai and Oba's correction (Phys. Rev. B 89, 195205), by our own code, with the static permittivity. Band edges are the perfect crystal's in the same functional, a hybrid's from a coarse mesh plus r²SCAN's change to a fine one, and they aren't shifted to the measured gap. As a check of the size, r²SCAN's lowest structures were relaxed again in the large cell. There is no spin–orbit coupling, dispersion term or vibrational energy. Each run's spin is collinear and fixed. Open shells with no net spin were tried only on dangling bonds in a covalent crystal, or where some moments had turned over by themselves. Holes on separate anions were mostly tried only with parallel spins, so their net spin is undecided.", "known_error": "Against 60 measured levels of pairs, most of them in Si and none a deep one in an oxide, this method's HSE06 missed by 0.09 eV on average and by at most 0.42, so close levels or spins may be in the wrong order, and 14 of the 60 came out metastable or at or beyond a band's edge. Against 18 measured binding energies HSE06 missed by 0.21 eV on average and by at most 0.74, nearly always binding too strongly. Other functionals' values weren't checked against measurements. Levels in wide-gap oxides and nitrides are probably less sure, since they move with the share of exact exchange. The large cell moved about 95% of r²SCAN's levels and bindings by 0.09 eV or less, though it tends to move a layered host's further. Searching 61 defects again, with three times the random moves, found a lower state in HSE06 for 5 of them, by 0.2 to 0.5 eV, and at 7 of 183 stable charges.", "definitions": "The two parts are nearest neighbours of their kinds of site, and an interstitial lies beside its partner or on an atom beside it. A binding energy is the separate parts' energy less the pair's, so it's positive where they attract. At a fixed charge the parts share it in the cheapest way that their counted states allow, which may leave a hole (h⁺) or an electron (e⁻) to the crystal. At a given Fermi level each has its own stable charge, and electrons come and go at that level. A neutral defect is the lowest of its neutral state and its charged ones with their carriers given to the crystal, at the band's edge or self-trapped. Each charge has the lowest sites, shape and spin that were found for it, so a level may join states on unlike sites. Levels are thermodynamic. Stable charges, structures and unlabelled values are HSE06's. A level at or just beyond an edge is of a localised state, and may lie inside the real gap, above all where HSE06's is too narrow. Another functional's values are for the same charges, from its own valence band, and may lie outside its own gap. They're left out where no such state was obtained in it, or its lowest isn't counted. A state isn't counted if a carrier has over 30% of its weight spread on the far half of the atoms, so shallow, hydrogen-like levels are missing, and such a donor or acceptor shows as charged across the gap. Nor is one in which the host breaks down at an extreme charge, by joining its anions with more holes than the parts bring or by further atoms leaving their sites, though most that have a milder charge's shape do count, as do most pairs with v_O at +2. Such states weren't searched in full. A state's energy is its cell's less the perfect cell's, with its electrons exchanged at the valence band's top and no reservoir for its atoms. Its nearest atoms are in Å from its middle. An atom's moment is the spin in its share of the cell, which can be a neighbour's dangling bond's. A small v is a vacancy.", "notes_with_values_in_HSE06_unless_they_name_another_method": [], "band_gap_eV": {"HSE06": 2.23, "r2SCAN": 1.71}, "binding_energies": {"at_fixed_charge": [{"reaction": "B_Si(+1) + C_Si(0) → B_Si–C_Si(+1)", "binding_eV": {"HSE06": 0.9}}, {"reaction": "B_Si(0) + C_Si(0) → B_Si–C_Si(0)", "binding_eV": {"HSE06": 0.47}}, {"reaction": "B_Si(-1) + C_Si(0) → B_Si–C_Si(-1)", "binding_eV": {"HSE06": -0.05, "r2SCAN": -0.04, "r2SCAN_in_the_large_cell": -0.03}}], "by_fermi_level_in_HSE06": [{"fermi_level": "the valence band's top", "reaction": "B_Si(0) + C_Si(0) → B_Si–C_Si(+1) + e⁻", "binding_eV": {"HSE06": 0.91}}, {"fermi_level": "mid-gap", "reaction": "B_Si(-1) + C_Si(0) → B_Si–C_Si(-1)", "binding_eV": {"HSE06": -0.06}}, {"fermi_level": "the conduction band's bottom", "reaction": "B_Si(-1) + C_Si(0) → B_Si–C_Si(-1)", "binding_eV": {"HSE06": -0.06}}], "between_neutral_defects_in_HSE06": {"binding_eV": {"HSE06": 0.47}, "with_their_carriers_in_the_crystal": []}, "further_apart_in_r2SCAN": {"charge": -1, "about": "Some pairings beyond nearest neighbours, on the nearest pair's kinds of site, each relaxed once at its spin, with no search. A negative energy means that it's bound more strongly.", "pairings": [{"sites_apart_Å": 4.36, "energy_above_the_nearest_pair_eV": {"r2SCAN": -0.04}}]}}, "stable_charges_in_HSE06": [1, 0, -1], "charge_transition_levels": [{"transition": "(+1/0)", "above_valence_band_eV": {"HSE06": 0.43, "r2SCAN": 0.06, "r2SCAN_in_the_large_cell": 0.06}, "below_conduction_band_in_HSE06_eV": 1.79}, {"transition": "(0/-1)", "above_valence_band_eV": {"HSE06": 0.93, "r2SCAN": 0.6, "r2SCAN_in_the_large_cell": 0.6}, "below_conduction_band_in_HSE06_eV": 1.3}], "parts_alone": {"B_Si": {"stable_charges_in_HSE06": [0, -1], "charge_transition_levels": [{"transition": "(0/-1)", "above_valence_band_eV": {"HSE06": 0.4}, "below_conduction_band_in_HSE06_eV": 1.83}], "levels_at_or_just_beyond_an_edge_in_HSE06": [{"transition": "(+1/0)", "above_valence_band_eV": {"HSE06": 0.01}, "below_conduction_band_in_HSE06_eV": 2.22}]}, "C_Si": {"stable_charges_in_HSE06": [0], "charge_transition_levels": []}}, "states": [{"method": "HSE06, with r²SCAN's change to the finer mesh in its energy", "charge": 3, "stable_for_fermi_levels_eV": null, "net_spin_μB": 0, "structure": "One B lies 0.44 Å from a 4-fold site of Si, with 3 C at 1.62 to 1.64 Å. One C lies 0.50 Å from a 4-fold site of Si, with 3 C at 1.44 to 1.52 Å. Those two atoms are 3.61 Å apart.", "energy_eV": {"HSE06": 873.301}, "of_which_Kumagai_Oba_correction_eV": 0.914}, {"method": "HSE06, with r²SCAN's change to the finer mesh in its energy", "charge": 1, "stable_for_fermi_levels_eV": [0.0, 0.43], "net_spin_μB": 0, "structure": "One C lies on a 4-fold site of Si, with 4 C at 1.47 to 1.85 Å. One B lies 0.47 Å from a 4-fold site of Si, with 3 C at 1.63 Å. Those two atoms are 3.43 Å apart.", "energy_eV": {"HSE06": 871.646}, "of_which_Kumagai_Oba_correction_eV": 0.045, "nearest_atoms": ["C 1.21 -0.07 -1.21", "B -1.21 0.07 1.21", "C 0.61 -1.27 -0.61", "C 0.28 0.80 -2.20", "C 2.20 0.79 -0.28", "C -1.96 -1.16 1.96", "C -1.95 0.81 -0.03", "C 0.03 0.81 1.95", "C 2.21 -1.27 -2.21"]}, {"method": "HSE06, with r²SCAN's change to the finer mesh in its energy", "charge": 0, "stable_for_fermi_levels_eV": [0.43, 0.93], "net_spin_μB": 1, "structure": "One B lies 0.40 Å from a 4-fold site of Si, with 3 C at 1.64 Å. One C lies on a 4-fold site of Si, with 4 C at 1.57 to 1.68 Å. Those two atoms are 3.46 Å apart. Its largest moments, in μB, are 0.66 on C.", "energy_eV": {"HSE06": 872.08}, "of_which_Kumagai_Oba_correction_eV": 0, "nearest_atoms": ["B -1.22 0.12 1.22", "C 1.22 -0.12 -1.22", "C 0.39 -1.16 -0.39", "C -2.01 -1.09 2.01", "C -0.01 0.90 2.00", "C -2.00 0.90 0.01", "C 2.16 0.85 -0.24", "C 0.24 0.85 -2.16", "C 2.19 -1.08 -2.19"]}, {"method": "HSE06, with r²SCAN's change to the finer mesh in its energy", "charge": -1, "stable_for_fermi_levels_eV": [0.93, 2.23], "net_spin_μB": 0, "structure": "One C lies on a 4-fold site of Si, with 4 C at 1.66 to 1.69 Å. One B lies on a 4-fold site of Si, with 4 C at 1.74 to 1.82 Å. Those two atoms are 2.97 Å apart.", "energy_eV": {"HSE06": 873.005}, "of_which_Kumagai_Oba_correction_eV": 0.248, "nearest_atoms": ["C 0.01 1.05 1.05", "B -0.01 -1.05 -1.05", "C -0.95 0.12 2.04", "C -0.95 2.04 0.12", "C 0.92 0.05 0.05", "C 0.98 2.03 2.03", "C -1.00 -0.08 -2.11", "C -1.00 -2.11 -0.08", "C 1.03 -2.09 -2.09"]}], "search": {"charges_tried": [-3, -2, -1, 0, 1, 2, 3], "r2SCAN_relaxations_in_the_small_cell": 339, "r2SCAN_relaxations_in_the_main_cell": 28, "HSE06_relaxations": 8}, "host_crystal": {"lattice": "relaxed in r²SCAN", "primitive_cell_Å": ["2.1781 -2.1781 0.0000", "-2.1781 0.0000 -2.1781", "2.1781 2.1781 0.0000"], "atoms_Å": ["Si 0.0000 0.0000 0.0000", "C 1.0891 -1.0891 -1.0891"], "static_permittivity_in_r2SCAN_xx_yy_zz": [9.8, 9.8, 9.8], "supercells": {"small": {"atoms": 90, "nearest_image_Å": 10.2}, "main": {"atoms": 216, "nearest_image_Å": 13.1, "matrix": [[-3, 0, 3], [-3, 0, -3], [-3, -6, -3]], "k_point": [0.23, -0.23, -0.25]}, "large": {"atoms": 512, "nearest_image_Å": 17.4}}}, "run_times": ["search of many r²SCAN relaxations, four at a time, in the small cell, 10 runs (90 atoms): 401 to 1,007 s each on 16 vCPUs (AMD EPYC).", "r²SCAN relaxation, in the main cell, 30 runs: 47 to 164 s each on 8 vCPUs (AMD EPYC).", "HSE06 band edges, in the primitive cell (2 atoms): 6 s on 32 vCPUs (AMD EPYC).", "r²SCAN band edges, in the primitive cell, 2 runs (2 atoms): 4 to 17 s each on 32 vCPUs (AMD EPYC).", "HSE06 relaxation, in the main cell, 9 runs: 5 to 15 s each on one H100.", "r²SCAN single point, in the main cell on 2×2×2 k-points, 11 runs: 53 to 169 s each on 16 vCPUs (AMD EPYC, Intel Xeon).", "r²SCAN single point, in the main cell, 4 runs: 31 to 75 s each on 8 vCPUs (AMD EPYC).", "r²SCAN relaxation, in the large cell, 4 runs: 6 to 9 s each on one H100."]}